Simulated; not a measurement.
{"formula": "C12H40As2Mn3N8S8", "space_group": "P-1", "property": "electric field gradients and quadrupole couplings", "method": {"name": "r²SCAN+rVV10", "program": "dft", "known_error": "In our tests on 74 crystals, none a known magnet or with a U, 83 quadrupole couplings lay typically 10% from the measured ones, but small ones can be far off, and in four salts with nearly degenerate d orbitals Fe's Mössbauer splittings were mostly 1.6 to 3 times too large."}, "notes": ["The gradients are for atoms at rest. Vzz is the tensor's principal value of largest size. A coupling is the size of eQVzz/h, for the isotope's tabulated quadrupole moment Q (Stone, IAEA, INDC(NDS)-0833, 2021). A site's number counts its element's sites in the structure's order.", "The gradients are those of the magnetic state, whose order, uneven filling of the orbitals or slight distortion can give a site a gradient or an asymmetry that the structure's symmetry forbids. Where it makes a site's atoms differ, the largest is given. An NQR line leaves out the hyperfine field of that order, which would split it.", "Our tests had no ²H, and no ¹⁴N in a molecule. Where water or a CH₃, NH₃ or NH₄ group turns, a measured coupling is an average, and can be far smaller.", "The remaining notes are on the crystal's structure and ground state.", "Without a U, the gap in r²SCAN+rVV10 of a compound with moments on an open d shell can be several times too narrow.", "r²SCAN+rVV10 can choose the wrong magnetic order, or give one to a crystal that really has none."], "caution": "Some of these results are doubtful; see the notes after them.", "structure": {"cell": {"a": 6.904, "b": 10.341, "c": 10.661, "alpha": 87.32, "beta": 87.09, "gamma": 87.47}, "sites": [["N", "2i", 0.1621, 0.1825, 0.9442], ["N", "2i", 0.2189, 0.7967, 0.4409], ["N", "2i", 0.2399, 0.8563, 0.0196], ["N", "2i", 0.3018, 0.7066, 0.6821], ["H", "2i", 0.0122, 0.7378, 0.1976], ["H", "2i", 0.029, 0.6609, 0.5192], ["H", "2i", 0.0734, 0.3798, 0.8994], ["H", "2i", 0.1022, 0.8412, 0.3993], ["H", "2i", 0.1161, 0.4816, 0.6789], ["H", "2i", 0.125, 0.7125, 0.9211], ["H", "2i", 0.1718, 0.6987, 0.7315], ["H", "2i", 0.2233, 0.2162, 0.0214], ["H", "2i", 0.1919, 0.5964, 0.4022], ["H", "2i", 0.2709, 0.1679, 0.8778], ["H", "2i", 0.2636, 0.5238, 0.0449], ["H", "2i", 0.2626, 0.408, 0.559], ["H", "2i", 0.305, 0.8693, 0.1019], ["H", "2i", 0.3321, 0.8018, 0.3761], ["H", "2i", 0.3442, 0.871, 0.9493], ["H", "2i", 0.3641, 0.4406, 0.7028], ["H", "2i", 0.3551, 0.6284, 0.1516], ["H", "2i", 0.4111, 0.6861, 0.7421], ["H", "2i", 0.4638, 0.6109, 0.5446], ["H", "2i", 0.4495, 0.6296, -0.0065], ["Mn", "1a", 0, 0, 0], ["Mn", "2i", 0.3081, 0.9098, 0.6014], ["C", "2i", 0.0188, 0.2819, 0.8993], ["C", "2i", 0.1666, 0.7249, 0.0174], ["C", "2i", 0.179, 0.6616, 0.4807], ["C", "2i", 0.2616, 0.4772, 0.6333], ["C", "2i", 0.3137, 0.6118, 0.5828], ["C", "2i", 0.3174, 0.6206, 0.0537], ["As", "2i", 0.247, 0.1304, 0.296], ["S", "2i", 0.0121, 0.9697, 0.7476], ["S", "2i", 0.2346, 0.325, 0.2195], ["S", "2i", 0.2984, 0.133, 0.4964], ["S", "2i", 0.4948, 0.0135, 0.2219]], "relaxed_in": "r²SCAN+rVV10", "starting_structure": "a measured one from the Crystallography Open Database"}, "values": {"sites": {"N1": {"Vzz_1e21_V_per_m2": -7.3, "asymmetry": 0.34, "isotope": "14N", "quadrupole_coupling_size_MHz": 3.61, "highest_NQR_line_MHz": 3.01}, "N2": {"Vzz_1e21_V_per_m2": -7.27, "asymmetry": 0.31, "isotope": "14N", "quadrupole_coupling_size_MHz": 3.59, "highest_NQR_line_MHz": 2.97}, "N3": {"Vzz_1e21_V_per_m2": -7.0, "asymmetry": 0.33, "isotope": "14N", "quadrupole_coupling_size_MHz": 3.46, "highest_NQR_line_MHz": 2.88}, "N4": {"Vzz_1e21_V_per_m2": -7.25, "asymmetry": 0.27, "isotope": "14N", "quadrupole_coupling_size_MHz": 3.58, "highest_NQR_line_MHz": 2.93}, "H1": {"Vzz_1e21_V_per_m2": 2.68, "asymmetry": 0.05, "isotope": "2H", "quadrupole_coupling_size_MHz": 0.185, "highest_NQR_line_MHz": 0.141}, "H2": {"Vzz_1e21_V_per_m2": 2.62, "asymmetry": 0.05, "isotope": "2H", "quadrupole_coupling_size_MHz": 0.181, "highest_NQR_line_MHz": 0.138}, "H3": {"Vzz_1e21_V_per_m2": 2.68, "asymmetry": 0.05, "isotope": "2H", "quadrupole_coupling_size_MHz": 0.185, "highest_NQR_line_MHz": 0.141}, "H4": {"Vzz_1e21_V_per_m2": 3.32, "asymmetry": 0.11, "isotope": "2H", "quadrupole_coupling_size_MHz": 0.229, "highest_NQR_line_MHz": 0.178}, "H5": {"Vzz_1e21_V_per_m2": 2.75, "asymmetry": 0.03, "isotope": "2H", "quadrupole_coupling_size_MHz": 0.19, "highest_NQR_line_MHz": 0.144}, "H6": {"Vzz_1e21_V_per_m2": 2.65, "asymmetry": 0.03, "isotope": "2H", "quadrupole_coupling_size_MHz": 0.183, "highest_NQR_line_MHz": 0.139}, "H7": {"Vzz_1e21_V_per_m2": 3.37, "asymmetry": 0.12, "isotope": "2H", "quadrupole_coupling_size_MHz": 0.233, "highest_NQR_line_MHz": 0.182}, "H8": {"Vzz_1e21_V_per_m2": 3.14, "asymmetry": 0.11, "isotope": "2H", "quadrupole_coupling_size_MHz": 0.217, "highest_NQR_line_MHz": 0.169}, "H9": {"Vzz_1e21_V_per_m2": 2.64, "asymmetry": 0.05, "isotope": "2H", "quadrupole_coupling_size_MHz": 0.183, "highest_NQR_line_MHz": 0.139}, "H10": {"Vzz_1e21_V_per_m2": 3.56, "asymmetry": 0.11, "isotope": "2H", "quadrupole_coupling_size_MHz": 0.246, "highest_NQR_line_MHz": 0.191}, "H11": {"Vzz_1e21_V_per_m2": 2.77, "asymmetry": 0.02, "isotope": "2H", "quadrupole_coupling_size_MHz": 0.192, "highest_NQR_line_MHz": 0.145}, "H12": {"Vzz_1e21_V_per_m2": 2.73, "asymmetry": 0.01, "isotope": "2H", "quadrupole_coupling_size_MHz": 0.189, "highest_NQR_line_MHz": 0.142}, "H13": {"Vzz_1e21_V_per_m2": 3.31, "asymmetry": 0.11, "isotope": "2H", "quadrupole_coupling_size_MHz": 0.229, "highest_NQR_line_MHz": 0.178}, "H14": {"Vzz_1e21_V_per_m2": 3.5, "asymmetry": 0.11, "isotope": "2H", "quadrupole_coupling_size_MHz": 0.242, "highest_NQR_line_MHz": 0.188}, "H15": {"Vzz_1e21_V_per_m2": 3.19, "asymmetry": 0.12, "isotope": "2H", "quadrupole_coupling_size_MHz": 0.221, "highest_NQR_line_MHz": 0.172}, "H16": {"Vzz_1e21_V_per_m2": 2.8, "asymmetry": 0.02, "isotope": "2H", "quadrupole_coupling_size_MHz": 0.194, "highest_NQR_line_MHz": 0.146}, "H17": {"Vzz_1e21_V_per_m2": 2.78, "asymmetry": 0.03, "isotope": "2H", "quadrupole_coupling_size_MHz": 0.192, "highest_NQR_line_MHz": 0.146}, "H18": {"Vzz_1e21_V_per_m2": 3.26, "asymmetry": 0.11, "isotope": "2H", "quadrupole_coupling_size_MHz": 0.225, "highest_NQR_line_MHz": 0.175}, "H19": {"Vzz_1e21_V_per_m2": 2.66, "asymmetry": 0.03, "isotope": "2H", "quadrupole_coupling_size_MHz": 0.184, "highest_NQR_line_MHz": 0.139}, "H20": {"Vzz_1e21_V_per_m2": 2.73, "asymmetry": 0.03, "isotope": "2H", "quadrupole_coupling_size_MHz": 0.189, "highest_NQR_line_MHz": 0.143}, "Mn1": {"Vzz_1e21_V_per_m2": 8.12, "asymmetry": 0.8, "isotope": "55Mn", "quadrupole_coupling_size_MHz": 64.8, "highest_NQR_line_MHz": 17.7}, "Mn2": {"Vzz_1e21_V_per_m2": 5.91, "asymmetry": 0.34, "isotope": "55Mn", "quadrupole_coupling_size_MHz": 47.2, "highest_NQR_line_MHz": 13.9}, "C1": {"Vzz_1e21_V_per_m2": 2.5, "asymmetry": 0.17}, "C2": {"Vzz_1e21_V_per_m2": 2.44, "asymmetry": 0.26}, "C3": {"Vzz_1e21_V_per_m2": 2.66, "asymmetry": 0.24}, "C4": {"Vzz_1e21_V_per_m2": 0.56, "asymmetry": 0.72}, "C5": {"Vzz_1e21_V_per_m2": 2.43, "asymmetry": 0.28}, "C6": {"Vzz_1e21_V_per_m2": 0.54, "asymmetry": 0.62}, "As": {"Vzz_1e21_V_per_m2": -4.2, "asymmetry": 0.38, "Vzz_axis": "towards a neighbouring S", "isotope": "75As", "quadrupole_coupling_size_MHz": 31.6, "highest_NQR_line_MHz": 16.2}, "S1": {"Vzz_1e21_V_per_m2": 20.6, "asymmetry": 0.38, "isotope": "33S", "quadrupole_coupling_size_MHz": 34.6, "highest_NQR_line_MHz": 17.7}, "S2": {"Vzz_1e21_V_per_m2": 22.7, "asymmetry": 0.08, "isotope": "33S", "quadrupole_coupling_size_MHz": 38.1, "highest_NQR_line_MHz": 19.1}, "S3": {"Vzz_1e21_V_per_m2": 20.5, "asymmetry": 0.07, "isotope": "33S", "quadrupole_coupling_size_MHz": 34.4, "highest_NQR_line_MHz": 17.2}, "S4": {"Vzz_1e21_V_per_m2": 19.9, "asymmetry": 0.2, "isotope": "33S", "quadrupole_coupling_size_MHz": 33.5, "highest_NQR_line_MHz": 16.8}}}, "ground_state": {"method": "r²SCAN+rVV10", "program": "dft", "energy_above_hull_meV_per_atom": 67, "magnetic_order": "antiferromagnetic"}, "notes_on_the_results": {"notes": ["By Löwdin's projections, As's p orbital along the axis of Vzz holds 0.92 electrons, and the two across it 0.92 each on average. These counts move charge from anions to cations, so they compare only between sites with like neighbours, and to about 0.03 electron. In our tests an imbalance of under 0.2 electron followed the gradient poorly.", "Where the asymmetry is near 1, Vzz's sign and axis say little."]}, "run_times": {"this_property": ["r²SCAN+rVV10 single point with electric field gradients (146 atoms, 32 k-points, spin-polarised): 4.4 min on 16 vCPUs (AMD EPYC).", "r²SCAN+rVV10 single point (146 atoms, 32 k-points, spin-polarised): 8.0 min on 16 vCPUs (AMD EPYC).", "Together these used 3.3 vCPU-hours."]}}